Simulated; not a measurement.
{"formula": "VNi3", "space_group": "I4/mmm", "property": "relaxed structure and ground state", "method": {"name": "PBE0", "program": "dft", "in_general": "The crystal is relaxed with density functional theory in a plane-wave PAW code, using PBE0, a hybrid functional with a quarter of exact exchange, with spin. DFT starts from a learned potential's guess (PET-MAD or PET-OMat) where that lies near the starting structure, and from the starting structure too where the guess goes far. A few collinear magnetic orders are tried wherever a moment survives, and the relaxation keeps the starting symmetry unless such an order lowers it. All this is at 0 K, for perfectly ordered crystals, without zero-point energy, spin–orbit coupling, a Hubbard U or long-range dispersion forces. Here r²SCAN relaxes each crystal first and searches its magnetic orders. PBE0 then relaxes it again on a coarser k-mesh, and its energy is corrected to the usual mesh by the change that r²SCAN shows between the two. In HSE06, where we tested it, that leaves an error of about 2 meV per atom in an insulator, and up to 20 in a metal. Where both functionals give a crystal no moments and a gap of over 0.15 eV, and r²SCAN shows that the coarser mesh displaces its structure, that is corrected in the same way.", "caveats": ["Elemental Ni's magnetic order and energy are in doubt, since its d orbitals have several states. In our tests in HSE06, a ferromagnet of lower symmetry lay 0.05 eV per atom below the cubic one that was compared."]}, "notes": ["PBE0 began from r²SCAN's result, and ran on a coarser k-mesh. Its energy is corrected to the usual mesh by the change that r²SCAN shows between the two, which in a metal leaves it uncertain by 5 to 20 meV per atom.", "Elemental Ni's magnetic order and energy are in doubt, since its d orbitals have several states. In our tests in HSE06, a ferromagnet of lower symmetry lay 0.05 eV per atom below the cubic one that was compared."], "caution": "Some of these results are doubtful; see the notes after them.", "values": {"volume_Å3_per_atom": 10.74, "density_g_per_cm3": 8.77, "band_gap_eV": 0.0, "magnetic_order": "none"}, "structure": {"cell": {"a": 3.475, "c": 7.115}, "sites": [["V", "2a", 0, 0, 0], ["Ni", "2b", 0, 0, 0.5], ["Ni", "4d", 0, 0.5, 0.25]], "relaxed_in": "PBE0", "starting_structure": "a measured one from the Crystallography Open Database", "before_relaxation": {"space_group": "I4/mmm", "cell": {"a": 3.54, "c": 7.22}, "sites": [["V", "2a", 0, 0, 0], ["Ni", "2b", 0, 0, 0.5], ["Ni", "4d", 0, 0.5, 0.25]]}}, "measured": ["Measured at an unlisted temperature: a = 3.540 Å and c = 7.220 Å (High Temp. Alloys: Theory Des., Conf. Proc., page 115, 1984; COD 1537762). The relaxed volume is 5.0% smaller."], "notes_on_the_results": {"notes": ["Relaxed VNi₃: space group I4/mmm, 4 atoms in the primitive cell, 10.74 Å³ per atom, 8.77 g/cm³", "Neighbours: V has 12 Ni (4 at 2.46 and 8 at 2.49 Å) [cuboctahedron]. Ni1 has 4 V at 2.46 Å and 8 Ni at 2.49 Å [cuboctahedron]. Ni2 has 8 Ni (4 at 2.46 and 4 at 2.49 Å) and 4 V at 2.49 Å [cuboctahedron]. The shortest V–V distance is 3.48 Å.", "Formation energy: −0.123 eV per atom, from bcc V (space group Im-3m) and fcc Ni (space group Fm-3m, antiferromagnetic in the lowest state that our search found in PBE0, unlike the real metal).", "Magnetism: no moments. No lower state with moments came from a search in r²SCAN, or from a start with high spins in PBE0.", "A second start, with a U on the open shells, didn't converge in at least one of the states that were compared. So a lower state may have been missed, which can lie 0.2 eV per atom below this one.", "r²SCAN had relaxed the crystal to 10.85 Å³ per atom.", "Band gap (PBE0): none, so it is a metal."]}, "run_times": {"this_calculation": ["r²SCAN single point, 11 runs: from 4 s (4 atoms, 800 k-points, light settings) to 12 s (4 atoms, 4,800 k-points) on 4 vCPUs (AMD EPYC), summing to 67 s.", "r²SCAN single point (8 atoms, 500 k-points, spin-polarised, light settings): 7 s on 16 vCPUs (AMD EPYC).", "r²SCAN relaxation (4 atoms, 864 k-points, 6 steps): 7 s on 4 vCPUs (AMD EPYC).", "r²SCAN relaxation (4 atoms, 4,800 k-points, 7 steps): 10 s on 16 vCPUs (AMD EPYC).", "PBE0 single point, 2 runs (4 atoms, 600 k-points): 45 s and 2.1 min (spin-polarised) on 16 vCPUs.", "PBE0 single point, with its SCF unconverged, 2 runs (4 atoms, 600 k-points, spin-polarised): 31 to 34 s each on 16 vCPUs.", "PBE0 relaxation (4 atoms, 600 k-points, 4 steps): 2.5 min on 16 vCPUs (Intel Xeon).", "Together these used 1.9 vCPU-hours."]}}